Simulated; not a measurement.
{"material": "amorphous Ti₃₈Zr₃₃Nb₂₉ oxide", "nominal_atomic_percent": {"Nb": 9.22, "O": 68.2, "Ti": 12.08, "Zr": 10.49}, "how_its_cells_were_made": "The learned potential PET-MAD-S 1.6 cooled 6 melts of about 100 atoms (starting temperature 3500 to 4200 K) at 78 to 93 K/ps, with its pressure corrected to DFT's, to 45% of their starting temperature, and then to 300 K in a few ps. VASP, in r²SCAN+rVV10 without spin, then relaxed each glass's atoms and volume at 0 K. Springs kept the hot anions from pairing. So fast a quench leaves more disorder than a real glass has, and the composition may really crystallise or unmix.", "cell": "Number 1 of 6. One cell's values scatter about the glass's.", "atoms_in_the_cell": {"Nb": 10, "O": 69, "Ti": 12, "Zr": 10}, "structure": {"method": "A learned potential's quench, last relaxed in r²SCAN+rVV10 by our DFT code.", "cubic_cell_side_angstrom": 10.823, "positions_angstrom": {"Nb": [[4.57, 9.39, 1.68], [7.32, 3.74, 1.19], [3.61, 3.48, 4.59], [6.59, 2.55, 5.71], [7.99, 4.92, 7.34], [9.13, 9.87, 10.12], [0.33, 2.88, 8.09], [7.1, 6.86, 9.96], [4.62, 4.7, 9.2], [4.9, 1.59, 10.35]], "O": [[8.77, 0.23, 3.27], [7.89, 4.25, 2.98], [2.28, 4.77, 5.0], [3.83, 9.23, 10.75], [0.45, 4.45, 9.68], [0.65, 0.95, 1.63], [4.42, 5.36, 4.07], [1.0, 6.81, 5.43], [5.65, 1.06, 6.18], [3.29, 1.3, 0.21], [4.41, 2.82, 8.82], [1.7, 9.86, 9.14], [2.78, 5.5, 2.17], [10.57, 1.71, 9.56], [8.56, 8.54, 4.86], [4.26, 7.62, 2.2], [2.83, 2.71, 3.02], [6.26, 9.71, 2.86], [8.71, 6.09, 8.89], [5.93, 8.78, 5.83], [8.02, 6.76, 6.59], [1.48, 2.98, 0.6], [1.15, 7.41, 2.73], [9.62, 6.15, 3.54], [8.42, 10.71, 6.22], [7.53, 10.28, 9.01], [1.69, 7.66, 7.85], [2.26, 6.92, 10.57], [9.95, 10.03, 8.41], [10.1, 8.18, 6.98], [3.42, 10.36, 2.68], [7.8, 5.54, 0.36], [9.29, 3.85, 8.37], [10.5, 2.05, 6.62], [7.11, 3.13, 7.41], [8.32, 2.35, 4.91], [2.85, 1.58, 5.27], [5.74, 4.92, 1.89], [3.6, 6.78, 6.04], [8.92, 3.36, 0.35], [6.4, 5.33, 8.56], [6.85, 4.7, 5.57], [10.44, 6.05, 0.57], [9.57, 8.69, 2.09], [0.76, 10.41, 6.16], [6.91, 2.02, 2.07], [5.52, 3.12, 4.08], [3.56, 4.58, 0.0], [0.32, 4.3, 2.47], [3.13, 8.65, 4.62], [5.76, 0.1, 0.55], [3.4, 5.49, 8.2], [3.37, 10.24, 6.51], [1.12, 4.48, 7.28], [10.72, 2.26, 3.88], [9.52, 4.83, 5.84], [6.68, 6.87, 3.69], [6.75, 8.02, 8.44], [0.03, 10.02, 0.2], [4.81, 0.42, 8.83], [5.98, 3.19, 10.71], [6.36, 8.37, 0.21], [8.58, 0.19, 0.78], [5.21, 6.29, 10.41], [4.34, 3.28, 6.35], [8.77, 8.12, 10.27], [1.99, 1.85, 8.33], [4.21, 8.43, 8.29], [0.4, 10.38, 3.76]], "Ti": [[6.2, 5.08, 3.88], [2.66, 8.23, 9.45], [4.33, 5.86, 1.26], [4.15, 8.52, 6.35], [7.33, 0.34, 2.07], [10.23, 10.41, 2.17], [1.14, 2.62, 2.38], [2.02, 5.95, 6.81], [6.88, 8.51, 4.26], [10.36, 7.07, 2.13], [9.52, 4.84, 10.07], [0.66, 9.33, 7.59]], "Zr": [[2.32, 10.51, 4.65], [9.64, 3.97, 4.0], [1.46, 5.02, 0.57], [3.78, 1.45, 7.17], [5.66, 9.46, 9.46], [8.22, 9.02, 7.18], [9.74, 6.87, 5.45], [9.85, 0.73, 5.15], [2.65, 6.67, 3.98], [1.25, 0.89, 10.44]]}}, "density": {"method": "The volume that VASP's r²SCAN+rVV10 gave after the learned potential's quench.", "known_error": "It was 4% from the measured density (root mean square) in 45 oxide glasses and dense films.", "g_per_cm3": 4.61}, "thermal_conductivity": {"method": "Calculated by the harmonic theory of Allen and Feldman, in r²SCAN+rVV10 without spin, by our plane-wave PAW DFT code. That relaxed the cell's atoms again at its volume, to 0.003 eV/Å, and found its force constants by perturbation theory, at 500 eV and Γ. They were interpolated to 4×4×4 wavevectors, with the long-ranged forces of the Born charges. A mode's diffusivity sums its couplings to the others by the heat flux, and we gave that sum's delta function a Gaussian's standard deviation of 1.1 meV, which is four spacings of the lower half of the modes. The modes have Bose–Einstein statistics, and the structure is frozen at every temperature. Anharmonicity, the long free paths of sound waves, any electrons' heat and a film's interfaces are left out.", "known_error": "It usually reads low, and it failed its check on films. For about 55 bulk oxide glasses at room temperature, it gave a median 0.8 of the measured value, and 0.65 to 1.1 for eight in ten. About a quarter of those were measured as diffusivities, which we multiplied by our own heat capacities. For 19 oxide and nitride films the median was 0.8 too, but that range was 0.5 to 1.6, and it predicted the changes between one laboratory's films no better than assuming none. In–Zn and In–Ga–Zn oxides read 0.45 to 0.75, and no oxide of Hf or Zr could be checked. Other temperatures are nearly unchecked, and the cold values can be much lower still, as Si₃N₄'s was at 100 K.", "at_300_k_w_per_m_k": 0.969, "along_x_y_and_z_at_300_k_w_per_m_k": [0.966, 0.923, 1.02], "by_temperature_w_per_m_k": {"100 K": 0.447, "150 K": 0.641, "200 K": 0.785, "250 K": 0.891, "300 K": 0.969, "400 K": 1.07, "500 K": 1.13, "600 K": 1.16}}, "dielectric_response": {"method": "Perturbation theory in r²SCAN+rVV10 by our DFT code, on a shifted 2×2×2 mesh, with the ions' part from the harmonic modes at Γ. One soft mode can dominate that part in a cell.", "known_error": "These weren't themselves checked against measurements. In 356 oxide cells both constants were a median 2% above those of a method in VASP, whose static constant erred by about 25% against measured oxides. That one was 1.6 to 1.8 times too high for five of nine films with much La or Zr, and only 0.4 to 0.6 of the four highest measured constants, those of Nb₂O₅, SrTa₂O₆, LaLuO₃ and a bismuth borate.", "electronic_dielectric_constant": 4.95, "static_dielectric_constant": 23.0, "mean_born_charges_e": {"Nb": 6.09, "O": -2.55, "Ti": 5.0, "Zr": 5.49}}, "run_times": ["r²SCAN+rVV10 relaxation, perturbation theory with a field and Allen–Feldman sums in our DFT code (101 atoms): 527 s on 16 vCPUs (AMD EPYC)."]}